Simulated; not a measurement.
{"formula": "RbAuSe", "space_group": "Pmma", "property": "Mössbauer parameters", "of": {"nucleus": "197Au"}, "method": {"name": "r²SCAN+rVV10", "program": "dft", "known_error": "Those of linear gold(I) were 11 to 38% too small, and those of square-planar gold(III) up to 1.9 mm/s off, most of all where the measured one is near zero."}, "notes": ["Spin–orbit coupling is left out, which can move the gradients at and beside Au. In our tests it moved some heavy elements' by next to nothing, and Bi's in Bi₂Se₃ by over half.", "The remaining notes are on the crystal's structure and ground state.", "The gap in r²SCAN+rVV10 is typically 20 to 30% too narrow, by our tests.", "With spin–orbit coupling a gap in r²SCAN+rVV10 is usually too narrow, so it needn't be nearer the real one than the gap without."], "values": {"sites": {"Au": {"isomer_shift_mm_per_s": null, "quadrupole_splitting_mm_per_s": -4.76, "Vzz_1e21_V_per_m2": -43.6, "asymmetry": 0.42, "Vzz_axis": "towards a neighbouring Se"}}}, "structure": {"cell": {"a": 5.745, "b": 4.733, "c": 6.86}, "sites": [["Rb", "2e", 0.25, 0, 0.3145], ["Au", "2b", 0, 0.5, 0], ["Se", "2f", 0.25, 0.5, 0.7087]], "relaxed_in": "r²SCAN+rVV10", "starting_structure": "a calculated one from the Alexandria database"}, "ground_state": {"method": "r²SCAN+rVV10", "program": "dft", "energy_above_hull_meV_per_atom": 5, "magnetic_order": "none"}, "notes_on_the_results": {"notes": ["The parameters are for atoms at rest. Velocities are for the γ ray of 77.3 keV. The splitting has the sign of eQVzz, for the ground level's tabulated quadrupole moment Q of +547 mb (Stone, IAEA, INDC(NDS)-0833, 2021).", "At Au the isomer shift comes out as +2.36 mm/s.", "By Löwdin's projections in the DFT code, Au's d orbitals hold 9.74 electrons, and dxy + dx²−y² − (dxz + dyz)/2 − dz² is +0.20, with z along the axis of Vzz. These counts move charge from anions to cations, so they compare only between sites with like neighbours, and to about 0.03 electron. A positive imbalance makes Vzz more positive, but uneven p orbitals, which aren't counted, often outweigh it.", "The isomer shift is against a source in Pt, from the density at the nucleus by a straight line that is fitted to the measured shifts of 12 sites. It misses those by nearly a fifth of their range, so the shift isn't given as a value.", "The remaining notes are on the crystal's structure and ground state.", "The crystal lies 5 meV per atom above another structure of this formula, a measured one (COD 8103428) in space group Cmcm."]}, "run_times": {"this_property": ["r²SCAN+rVV10 single point with electric field gradients (6 atoms, 200 k-points): 12 s on 4 vCPUs (Intel Xeon).", "r²SCAN+rVV10 single point (6 atoms, 200 k-points): 27 s on 4 vCPUs (Intel Xeon).", "Together these used 2.6 vCPU-minutes."]}}